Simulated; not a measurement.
{"formula": "NiCo2Mn3(PO4)6", "space_group": "P1", "property": "relaxed structure and formation energy", "method": {"name": "r²SCAN+U (U = 2.4 eV on Ni, 2.3 eV on Co and 1.7 eV on Mn)", "program": "dft", "known_error": "On oxides and halides with a U in our tests, it missed measured formation enthalpies by 0.03 eV per atom and volumes by 1% on average. Its competing phases and elements may have used any of our builds. Put on one zero, their energies agreed within 0.13 meV per atom in nine of ten, but about one magnetic run in fifty ended in another state."}, "notes": ["A learned potential took the relaxation's first steps, and DFT finished it. No distortion of lower symmetry was looked for, except any that an order of spins or orbitals brings, so the crystal may be unstable against one.", "The hull is built from a list of measured and predicted phases of these elements, in the same method. Most of those were relaxed by a learned potential and then loosely by DFT, which in a few left the potential's cell as it was.", "The energies of the metals with a U, and of O₂, F₂ and Cl₂, each have a shift that is fitted to measured formation enthalpies.", "A label such as Co1 counts that element's sites, in the structure's order.", "The formation energy is relative to Ni's fitted energy, Co's fitted energy, Mn's fitted energy, black P (measured enthalpies usually start from red P or else from white P, which lies higher) and O₂'s fitted energy.", "In our tests on oxides, the gap in r²SCAN with a U missed measured ones by 0.5 eV on average, and was about as often too wide as too narrow.", "r²SCAN+U can choose the wrong magnetic order, or give one to a crystal that really has none.", "With a U, an order of the d orbitals can distort a crystal far more than it really does."], "caution": "Some of these results are doubtful; see the notes after them.", "values": {"formation_energy_eV_per_atom": -2.104, "energy_above_hull_meV_per_atom": 38, "band_gap_eV": 0.85, "gap_is_direct": false, "least_direct_gap_eV": 0.88, "density_g_per_cm3": 3.65, "volume_Å3_per_atom": 11.5, "magnetic_order": "ferrimagnetic", "kind_of_order_is_decided_in_this_method": false, "net_moment_μB_per_formula_unit": 7.0, "dimensions_of_bonding": 3, "is_polar": true, "nearest_neighbours_Å": {"P–O": 1.48, "Mn–O": 1.82, "Ni–O": 1.96, "Co–O": 2.09}, "neighbours": {"Ni": "6 O (3 at 1.96 and 3 at 2.07 Å) [NiO₆ octahedron, angles 80 to 99°]", "Co1": "6 O at 2.09 to 2.15 Å", "Co2": "6 O at 2.14 to 2.17 Å", "Mn1 and Mn3": "6 O at 1.85 to 1.95 Å [MnO₆ octahedron, angles 79 to 97°]", "Mn2": "6 O (3 at 1.82 and 3 at 1.91 Å) [MnO₆ octahedron, angles 82 to 96°]", "P1, P2, P3, P4, P5 and P6": "4 O at 1.48 to 1.57 Å", "O1, O4, O8, O9, O12, O13, O16, O17 and O21": "1 P at 1.52 to 1.54 Å and 1 Mn at 1.82 to 1.86 Å (P–O–Mn 151 to 154°)", "O2, O6, O10, O11, O14, O15, O18, O19 and O23": "1 P at 1.56 to 1.57 Å, 1 Mn at 1.91 to 1.95 Å and 1 Co at 2.14 to 2.17 Å", "O3, O7 and O22": "1 P at 1.51 Å, 1 Ni at 2.07 Å and 1 Co at 2.09 to 2.11 Å", "O5, O20 and O24": "1 P at 1.48 Å and 1 Ni at 1.96 Å (P–O–Ni 148 to 149°)"}, "shortest_distances_of_other_pairs_Å": {"Ni–Co": 2.8, "Co–Mn": 2.86}, "lowest_mixture_of_other_formulas": [{"formula": "MnPO4", "space_group": "P2_1/c", "share_of_atoms": 0.5, "formation_energy_eV_per_atom": -2.34, "structure_is_by_analogy": true}, {"formula": "Co2P2O7", "space_group": "P2_1/c", "share_of_atoms": 0.306, "formation_energy_eV_per_atom": -2.133, "structure_is_from": "the Materials Project"}, {"formula": "Ni2P2O7", "space_group": "P2_1/c", "share_of_atoms": 0.153, "formation_energy_eV_per_atom": -2.1, "structure_is_from": "the Materials Project"}, {"formula": "O2", "share_of_atoms": 0.042}], "energy_above_that_mixture_meV_per_atom": 38}, "structure": {"cell": {"a": 8.328, "b": 8.332, "c": 8.332, "alpha": 60.5, "beta": 60.6, "gamma": 60.58}, "sites": [["Ni", "1a", 0, 0, 0], ["Co", "1a", 0.1379, 0.1398, 0.1355], ["Co", "1a", 0.6371, 0.6392, 0.6367], ["Mn", "1a", 0.2806, 0.2815, 0.2794], ["Mn", "1a", 0.4971, 0.4972, 0.4962], ["Mn", "1a", 0.7818, 0.7815, 0.7805], ["P", "1a", 0.1012, 0.6757, 0.3934], ["P", "1a", 0.1819, 0.5994, 0.8909], ["P", "1a", 0.3941, 0.1016, 0.6756], ["P", "1a", 0.598, 0.8924, 0.18], ["P", "1a", 0.6764, 0.3942, 0.101], ["P", "1a", 0.8922, 0.1817, 0.5971], ["O", "1a", 0.0143, 0.634, 0.835], ["O", "1a", 0.0626, 0.1892, 0.3971], ["O", "1a", 0.1019, 0.8696, 0.2319], ["O", "1a", 0.1309, 0.5149, 0.3318], ["O", "1a", 0.1654, 0.7581, 0.9371], ["O", "1a", 0.1889, 0.3999, 0.0617], ["O", "1a", 0.2326, 0.1011, 0.8699], ["O", "1a", 0.2504, 0.6146, 0.4846], ["O", "1a", 0.3325, 0.133, 0.5139], ["O", "1a", 0.3878, 0.5585, 0.73], ["O", "1a", 0.3989, 0.064, 0.186], ["O", "1a", 0.4845, 0.2503, 0.6175], ["O", "1a", 0.5148, 0.3334, 0.131], ["O", "1a", 0.5555, 0.7321, 0.3859], ["O", "1a", 0.5571, 0.8958, 0.6955], ["O", "1a", 0.6174, 0.4839, 0.2504], ["O", "1a", 0.6331, 0.8369, 0.0121], ["O", "1a", 0.6974, 0.5573, 0.8957], ["O", "1a", 0.7317, 0.3882, 0.5562], ["O", "1a", 0.7569, 0.9381, 0.1641], ["O", "1a", 0.8362, 0.0142, 0.6314], ["O", "1a", 0.87, 0.2316, 0.1022], ["O", "1a", 0.8959, 0.6953, 0.557], ["O", "1a", 0.9392, 0.1638, 0.756]], "relaxed_in": "r²SCAN+U (U = 2.4 eV on Ni, 2.3 eV on Co and 1.7 eV on Mn)", "before_relaxation": {"source": "a calculated one from the Alexandria database", "space_group": "R3", "cell": {"a": 8.578, "c": 20.373}, "sites": [["Ni", "3a", 0, 0, 0], ["Co", "3a", 0, 0, 0.1397], ["Co", "3a", 0, 0, 0.6423], ["Mn", "3a", 0, 0, 0.2838], ["Mn", "3a", 0, 0, 0.5], ["Mn", "3a", 0, 0, 0.7845], ["P", "9b", 0.001, 0.2957, 0.8913], ["P", "9b", 0.0417, 0.667, 0.0596], ["O", "9b", 0.0032, 0.2011, 0.828], ["O", "9b", 0.0025, 0.2057, 0.9539], ["O", "9b", 0.0125, 0.1754, 0.5651], ["O", "9b", 0.0169, 0.8315, 0.072], ["O", "9b", 0.0186, 0.8195, 0.4543], ["O", "9b", 0.14, 0.6752, 0.9962], ["O", "9b", 0.1661, 0.4921, 0.8808], ["O", "9b", 0.1705, 0.6861, 0.3822]]}}, "notes_on_the_results": {"notes": ["The crystal's structure is within 0.1 Å of space group R3.", "The crystal's relaxation began in space group R3 with 36 atoms in the primitive cell, and didn't keep that symmetry.", "Through its 6 O, Ni shares a face with 1 Co, and corners with 6 P. Through its 6 O, Co1 shares faces with 1 Ni and 1 Mn, and corners with 6 P. Through its 6 O, Co2 shares faces with 2 Mn, and corners with 6 P. Through its 6 O, each Mn shares a face with 1 Co, and corners with 6 P. Through its 4 O, each P shares corners with 1 Ni, 2 Co and 3 Mn.", "No other structure of this formula was found to lie lower.", "The magnetic order is undecided, since the lowest states are too close to rank with confidence.", "The gap depends on the order: in r²SCAN+U and on the same k-points, another state, with opposed spins and no net moment, has a gap that is 0.31 eV wider.", "Occupations of the d shells' natural orbitals, out of 1 for each spin, with U = 2.3 eV on Co and 1.7 eV on Mn and 2.4 eV on Ni: Ni, majority 1.00 × 3, 0.99 × 2 and minority 1.00 × 3, 0.12 × 2; Co1, majority 1.00 × 3, 0.99 × 2 and minority 1.00, 0.99, 0.09 × 2, 0.03; Co2, majority 1.00 × 2, 0.99 × 3 and minority 1.00, 0.99, 0.09 × 2, 0.02; Mn1, majority 0.99 × 3, 0.46 × 2 and minority 0.29 × 2, 0.15, 0.14, 0.11. Other sites are left out.", "The electrons with a U may settle in several states, and this is the lowest that a search found in this cell. The orbitals with a U have less symmetry than the starting structure, and the atoms were free to follow.", "The band gap runs from the top of the valence bands at the zone-boundary point k = (0.5, 0.5, 0.5) in the minority spin to the bottom of the conduction bands at the zone-boundary point k = (0, 0.5, 0.5) in the other. The least direct gap within one spin lies at the zone-boundary point k = (0, 0.5, 0.5). Here k is in the reciprocal axes of the conventional cell."]}, "run_times": {"relaxation_and_ground_state": ["The learned potential PET-OMat, first guess at the structure, which DFT may not use (36 atoms): 13 s on 4 vCPUs (AMD EPYC).", "r²SCAN+U single point, 2 runs (36 atoms, 3×3×3 k-mesh, spin-polarised): 44 s to 3.2 min each on 16 vCPUs (AMD EPYC).", "r²SCAN+U search for the lowest filling of the orbitals, 3 runs (36 atoms, spin-polarised, light settings): from 2.0 min (8 k-points) to 28 min (9 k-points) on 4 vCPUs (AMD EPYC), summing to 53 min.", "r²SCAN+U single point, 68 runs: from 22 s (36 atoms, 3×3×3 k-mesh, light settings) to 6.4 min (72 atoms, 60 k-points, spin-polarised) on 16 vCPUs (AMD EPYC), summing to 71 min.", "r²SCAN+U relaxation, 7 runs (spin-polarised): from 2.9 min (36 atoms, 48 k-points, 7 steps) to 5.2 min (36 atoms, 120 k-points, 5 steps) on 16 vCPUs (AMD EPYC), summing to 27 min.", "r²SCAN+U single point with band energies, 2 runs (36 atoms, 120 k-points, spin-polarised): 2.7 min (bands at 59 k-points) and 3.6 min (bands at 231 k-points) on 16 vCPUs (AMD EPYC).", "Together these used 32 vCPU-hours."]}}